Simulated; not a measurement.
{"formula": "CaGa2Se4", "space_group": "Fddd", "property": "refractive index and optical absorption", "method": {"name": "r²SCAN by independent particles, moved to HSE06's gap, without excitons, local fields, phonons or spin–orbit coupling", "program": "dft", "known_error": "In our tests on 54 crystals with direct gaps over 1.2 eV, it missed the refractive index measured below the gap by 3% on average, while Abbe numbers were about a quarter too high, and absorption near the edge was often only half the measured."}, "notes": ["The onsets share the error of HSE06's gap. In our tests on 150 semiconductors to which it gave 1 to 4 eV, HSE06 missed the measured gap by 0.3 eV on average, and was up to about 1 eV too narrow in ionic ones.", "Coordinates of k are in the reciprocal axes of the conventional cell.", "The remaining notes are on the crystal's structure and ground state.", "The gap in r²SCAN is typically 20 to 30% too narrow, by our tests."], "caution": "Some of these results are doubtful; see the notes after them.", "values": {"refractive_index_at_long_wavelengths": 2.48, "electronic_permittivity": 6.13, "refractive_index_at_589_nm": 2.63, "refractive_index_at_589_nm_by_polarisation": {"along a": 2.78, "along b": 2.58, "along c": 2.53}, "birefringence_at_long_wavelengths": 0.198, "birefringence_at_589_nm": 0.243, "abbe_number": 13, "onset_of_direct_absorption_at_1_per_μm_eV": 3.36, "onset_above_band_gap_eV": 0.33, "onset_of_direct_absorption_at_10_per_μm_eV": 3.68, "direct_absorption_at_589_nm_per_μm": 0, "efficiency_of_an_ideal_solar_cell_0.5_μm_thick_by_direct_absorption_percent": 1.9}, "structure": {"origin_choice": 2, "cell": {"a": 12.737, "b": 21.107, "c": 21.213}, "sites": [["Ca", "8a", 0.125, 0.125, 0.125], ["Ca", "8b", 0.125, 0.125, 0.625], ["Ca", "16g", 0.125, 0.125, 0.3729], ["Ga", "32h", 0.0848, 0.3044, 0.2497], ["Ga", "32h", 0.1237, 0.2612, 0.7506], ["Se", "32h", 0.0021, 0.0932, 0.2486], ["Se", "32h", 0.016, 0.083, 0.7514], ["Se", "32h", -0.0016, 0.2502, 0.1631], ["Se", "32h", 0.0016, 0.2501, 0.6636]], "relaxed_in": "r²SCAN", "starting_structure": "a measured one from the Crystallography Open Database"}, "ground_state": {"method": "r²SCAN", "program": "dft", "energy_above_hull_meV_per_atom": 0, "magnetic_order": "none"}, "notes_on_the_results": {"notes": ["Every transition is moved up by 0.57 eV, which makes the least direct gap 3.06 eV, as in HSE06. The band gap in HSE06 is 3.03 eV, and without phonons nothing is absorbed between the two.", "The transition across r²SCAN's least direct gap, at a point near k = (0, 0.56, 0), is forbidden or nearly so: its Kane energy 2|p|²/m is under 0.01 eV. The first transition at that point whose mean Kane energy is 1 eV or more lies 0.42 eV higher.", "Direct absorption that is under 1 per μm, but can still matter in a thick piece, begins at the least direct gap of 3.06 eV.", "Some polarisation reaches 1 per μm at 3.34 eV, and at 3.53 eV all of them do, a spread of 0.19 eV. By axis, it is first reached at 3.34 eV along a, 3.53 eV along b and 3.42 eV along c.", "Up to 10 eV, the mean ε₂, smoothed by 0.1 eV, has a peak of 11 at 6.1 eV.", "Sunlight (AM1.5G) offers 1.7 mA/cm² above the band gap of 3.03 eV, of which a film 500 nm thick on a mirror, with no reflection at its front, absorbs 0.7. With only the radiative loss of a perfect absorber with that gap, a film's efficiency would be 1.9%.", "Spin–orbit coupling, which is left out, narrows the band gap by 0.06 eV, and may move the onsets by as much.", "The remaining notes are on the crystal's structure and ground state.", "An estimate puts this formula's other structure higher. It rests on a stored DFT result in the DFT code's r²SCAN+rVV10, shifted by a fit to the scale of the DFT code's r²SCAN. Only the shift depends on a structure that a learned potential relaxed."]}, "run_times": {"this_property": ["HSE06 single point with band energies (56 atoms, 4 k-points, bands at 3 k-points): 95 s on 32 vCPUs (AMD EPYC).", "r²SCAN single point with independent-particle optics (56 atoms, 16 k-points, 8-point k-mesh for the optics, 697 bands, k·p interpolation between the k-points): 4.2 min on 16 vCPUs (AMD EPYC).", "r²SCAN single point with independent-particle optics (56 atoms, 16 k-points, 1 k-point for the optics, 137 empty bands): 98 s on 16 vCPUs (AMD EPYC).", "Together these used 2.4 vCPU-hours."]}}